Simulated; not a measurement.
{"kind": "a ferroelectric domain wall in a random alloy", "material": "Al₀.₈₃₃Yb₀.₁₆₇N", "phase": "wurtzite (P6₃mc), whose non-polar parent has flat hexagonal layers. That phase is assumed, and needn't be the stable one, nor switch in practice", "condition": "on its own relaxed lattice", "wall": "180° wall on (11-20), the armchair inversion boundary", "method": "Plane-wave PAW DFT at 0 K, with no applied field and no zero-point energy, in the DFT code, whose builds are named with the runs below. The main method is r²SCAN+rVV10, on whose forces the structures were relaxed. The periodic cell has 240 sites and two walls, and is 24 Å long. It holds one random arrangement (number 1), with the guests spread evenly over the planes, and its lattice is the single domain's, relaxed in the host's shape. The wall's energy is the mean of four walls, from two cells in which the domains have changed places, so that the alloy's local preference for either domain cancels. One wall was then put at four places, 1.6 Å apart, which climbing elastic bands join, with the wall held flat, so that all the rows of atoms in one plane reverse together. A wall that moves row by row meets lower barriers. The learned potential PET-MAD proposed starts and steps. It relaxed 6 shaken copies of each single domain, 11 of each place of the wall and several starting paths for each band, and DFT tried the lowest. A copy of a single domain in which a row had reversed wasn't counted, though in a rich alloy one can be lower. The values in r²SCAN, PBEsol, LDA and HSE06 are single points on the main method's structures, stretched as each one's lattice of the pure host is, which tend to agree better than separate relaxations would. In a rich alloy the pure host's stretch leaves the other methods under stress. The DFT code's energies are on a shifted 2×2×1 k-mesh, at a cutoff of 540 eV (510 in HSE06). Its search for lower electronic states was on for each of those points, which were closed shells, without spin. Yb's 4f shell is held in the core, as in a 3+ ion.", "numerical_checks": "One arrangement in a small cell is only a sample. Along one series of AlScN the wall's energy strayed from a smooth trend by up to about 20%. Barriers hold only for the cell that is named, since in AlN eight lone defects' effects on one changed by 100% of their mean size, on average, in a cell of twice the area.", "series": ["The 180° wall on (11-20), the armchair inversion boundary, in AlN alloyed with Yb, in arrangement 1, changing the share of its Al that is replaced", "The 180° wall on (11-20), the armchair inversion boundary, in AlN with about 17% of its Al replaced, in arrangement 1, changing the guests"], "lab_check": "No measured barrier or binding energy was found, nor any directly measured wall energy, so those are unchecked. The main method met five of six marks on walls' structure and gap, which were set beforehand. At GaN's (10-10) wall one domain's Ga layers lie 7.5 pm along c from the other's N layers, against a measured 8 ± 1 (7% less), and the wall expands by 4.7 pm, against 0 ± 4, which is the miss (1.7% of the planes' spacing; Labat et al., doi:10.1021/acsnano.5b03857). That plane is lower than (11-20), as is seen. The gap there is unchanged within 0.4%, where luminescence suggests a fall of 0.55% (arXiv:1607.04036). That met its mark only barely, so small changes of a gap shouldn't be trusted. In GaN with 31% Sc, the steps between facing columns are 2% larger for the metals, and 15% smaller for N, than those imaged in a film that its authors modelled at that share (arXiv:2312.08645).", "wall_energy_mJ_per_m2": {"r²SCAN+rVV10": 263, "r²SCAN": 251, "PBEsol": 252, "LDA": 266, "HSE06": 251}, "mean_barrier_of_the_three_steps_in_both_directions_mJ_per_m2": {"r²SCAN+rVV10": 251, "r²SCAN": 251, "PBEsol": 227, "LDA": 238, "HSE06": 250}, "agreement": "The methods agree on the sign of the wall's energy, and span 6% of the largest value. The methods agree on the sign of the mean barrier to one step of the wall, and span 10% of the largest value.", "frame": "The wall lies in the xy plane, with the domain A above it and B below, and a step moves it upwards, so that B grows. From the non-polar parent, A's cations are shifted against its anions towards +x, and B's towards −x, and at a 90° wall both towards +z as well. A row is a line of atoms along x.", "steps": [{"band": 1, "cations_in_the_rows_that_reverse": {"Al": 7, "Yb": 1}, "barrier_upwards_and_downwards_eV": {"r²SCAN+rVV10": [2.014, 1.814], "r²SCAN": [2.012, 1.819], "PBEsol": [1.833, 1.649], "LDA": [1.891, 1.7], "HSE06": [1.988, 1.79]}}, {"band": 2, "cations_in_the_rows_that_reverse": {"Al": 6, "Yb": 2}, "barrier_upwards_and_downwards_eV": {"r²SCAN+rVV10": [1.343, 1.35], "r²SCAN": [1.342, 1.348], "PBEsol": [1.245, 1.225], "LDA": [1.286, 1.27], "HSE06": [1.347, 1.323]}}, {"band": 3, "cations_in_the_rows_that_reverse": {"Al": 7, "Yb": 1}, "barrier_upwards_and_downwards_eV": {"r²SCAN+rVV10": [1.74, 2.311], "r²SCAN": [1.764, 2.326], "PBEsol": [1.573, 2.103], "LDA": [1.616, 2.165], "HSE06": [1.734, 2.323]}}], "in_r²SCAN+rVV10": {"lattice_Å": {"a": 3.213, "c": 5.053}, "shift_between_the_domains_as_a_share_of_the_pure_host's": 0.973, "wall's_area_in_the_cell_Å2": 112.5, "pure_host's_wall_energy_mJ_per_m2": 299, "bonds_and_charges": {"about": "An ion's neighbours are the counter-ions within 1.27 times the mean of its three shortest bonds.", "in_a_single_domain": {"Al": {"ions_by_number_of_neighbours": {"4": 100}, "shortest_mean_longest_bond_Å": [1.827, 1.909, 2.048], "least_and_most_Bader_charge": [2.48, 2.5]}, "N": {"least_and_most_Bader_charge": [-2.5, -1.97]}, "Yb": {"ions_by_number_of_neighbours": {"4": 18, "5": 2}, "shortest_mean_longest_bond_Å": [2.078, 2.172, 2.71], "least_and_most_Bader_charge": [1.86, 1.94]}}, "within_2.9_Å_of_the_walls": {"Al": {"ions_by_number_of_neighbours": {"4": 54}, "shortest_mean_longest_bond_Å": [1.816, 1.903, 2.031], "least_and_most_Bader_charge": [2.48, 2.5]}, "N": {"least_and_most_Bader_charge": [-2.51, -1.97]}, "Yb": {"ions_by_number_of_neighbours": {"4": 8, "5": 2}, "shortest_mean_longest_bond_Å": [2.069, 2.178, 2.727], "least_and_most_Bader_charge": [1.86, 1.94]}}}}, "gap_on_the_k-mesh,_which_misses_Γ,_in_a_single_domain_and_with_the_walls_eV": {"r²SCAN+rVV10": [4.37, 4.25], "HSE06": [5.18, 5.05]}, "structure_in_r²SCAN+rVV10": {"about": "The atoms within 2.9 Å of the plane where the domains were joined, in Å.", "cell": [[10.106, 0.0, 0.0], [0.0, 11.129, 0.0], [-0.051, 2.909, 24.149]], "atoms": ["Al -0.240 4.560 -2.463", "Al 2.172 6.428 -2.368", "N 0.274 6.409 -2.399", "N 2.668 4.550 -2.435", "Al -0.287 10.111 -2.415", "Al 2.174 0.831 -2.442", "N 0.286 0.820 -2.486", "N 2.684 10.159 -2.415", "Yb 4.879 4.551 -2.466", "Al 7.413 6.430 -2.362", "N 5.555 6.539 -2.166", "N 7.926 4.589 -2.512", "Yb 4.873 10.118 -2.537", "Al 7.444 0.890 -2.562", "N 5.591 0.966 -2.706", "N 7.879 10.109 -2.386", "Al -0.147 1.799 -0.906", "Al 2.140 3.633 -0.830", "N 0.241 3.648 -0.851", "N 2.601 1.782 -0.823", "Al -0.190 7.380 -0.841", "Al 2.211 9.160 -0.884", "N 0.296 9.192 -0.888", "N 2.735 7.344 -0.829", "Yb 4.823 1.760 -0.902", "Al 7.542 3.658 -0.879", "N 5.655 3.649 -0.746", "N 8.026 1.870 -1.075", "Al 4.689 7.392 -0.758", "Al 7.303 9.068 -0.835", "N 5.392 9.071 -0.744", "N 8.023 7.337 -0.849", "Al 0.416 10.083 0.774", "Al 2.789 0.746 0.835", "N 0.028 0.842 0.829", "N 2.328 10.046 0.796", "Al 0.306 4.573 0.840", "Al 2.805 6.423 0.862", "N -0.049 6.419 0.822", "N 2.306 4.569 0.837", "Al 5.430 9.977 0.869", "Yb 7.921 0.834 0.809", "N 4.758 0.559 0.840", "N 7.332 9.947 0.811", "Yb 5.590 4.747 1.026", "Al 8.150 6.420 0.796", "N 4.663 6.642 0.913", "N 7.821 4.551 0.844", "Al 0.460 7.306 2.400", "Al 2.942 9.199 2.373", "N -0.287 9.025 2.161", "N 2.349 7.355 2.482", "Al 0.477 1.827 2.446", "Al 2.833 3.661 2.443", "N -0.086 3.646 2.470", "N 2.424 1.768 2.456", "Al 5.377 7.410 2.416", "Al 7.949 9.089 2.288", "N 4.861 9.205 2.485", "N 7.269 7.338 2.187", "Yb 5.261 1.704 2.585", "Al 8.118 3.597 2.502", "N 4.665 3.725 2.635", "N 7.424 1.871 2.605"]}, "run_times": ["r²SCAN+rVV10 relaxation of the unit cell, with starts or steps proposed by the learned potential PET-MAD, and its Berry phases (4 atoms): 26 s on 8 vCPUs (AMD EPYC).", "r²SCAN+rVV10 relaxations and elastic bands of a clean wall in the DFT code, with starts or steps proposed by the learned potential PET-MAD (60 atoms): 322 s on 8 vCPUs (AMD EPYC).", "r²SCAN+rVV10 single points, with a search for lower electronic states (60 atoms): 61 s on 8 vCPUs (AMD EPYC).", "r²SCAN+rVV10 relaxations of the alloy's two single domains, in the DFT code, with starts or steps proposed by the learned potential PET-MAD (240 atoms): 508 s on 16 vCPUs (AMD EPYC).", "r²SCAN+rVV10 relaxations of the alloy with the wall at one place, in the DFT code, with starts or steps proposed by the learned potential PET-MAD, 5 runs (240 atoms): 229 to 480 s each on 16 vCPUs (Intel Xeon, Intel Xeon 6975P-C).", "r²SCAN+rVV10 elastic bands of one step of the wall, in the DFT code, with starts or steps proposed by the learned potential PET-MAD, 3 runs (240 atoms): 1,275 to 3,044 s each on 16 vCPUs (AMD EPYC, Intel Xeon, Intel Xeon 6975P-C).", "r²SCAN+rVV10 single points, with a search for lower electronic states (240 atoms): 1,889 s on 16 vCPUs (Intel Xeon).", "r²SCAN relaxation of the unit cell, with starts or steps proposed by the learned potential PET-MAD, and its Berry phases (4 atoms): 22 s on 8 vCPUs (AMD EPYC).", "r²SCAN single points, with a search for lower electronic states (240 atoms): 2,956 s on 16 vCPUs (Intel Xeon).", "PBEsol relaxation of the unit cell, with starts or steps proposed by the learned potential PET-MAD, and its Berry phases (4 atoms): 20 s on 8 vCPUs (AMD EPYC).", "PBEsol single points, with a search for lower electronic states (240 atoms): 1,609 s on 16 vCPUs (Intel Xeon).", "LDA relaxation of the unit cell, with starts or steps proposed by the learned potential PET-MAD, and its Berry phases (4 atoms): 17 s on 8 vCPUs (AMD EPYC).", "LDA single points, with a search for lower electronic states (240 atoms): 1,436 s on 16 vCPUs (Intel Xeon).", "HSE06 relaxation of the unit cell, with starts or steps proposed by the learned potential PET-MAD (4 atoms): 19 s on 8 vCPUs (AMD EPYC).", "HSE06 single points, with a search for lower electronic states (240 atoms): 6,449 s on 16 vCPUs (AMD EPYC)."]}